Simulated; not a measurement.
{"formula": "SrMgSn2", "space_group": "P4/mmm", "property": "electric field gradients and quadrupole couplings", "method": {"name": "r²SCAN", "program": "dft", "known_error": "In our tests on 74 crystals, 83 quadrupole couplings of various elements lay typically 10% from the measured ones, and within 25% four times in five, though small ones can be far off."}, "notes": ["The gradients are for atoms at rest. Vzz is the tensor's principal value of largest size. A coupling is the size of eQVzz/h, for the isotope's tabulated quadrupole moment Q (Stone, IAEA, INDC(NDS)-0833, 2021).", "Spin–orbit coupling is left out, which can move the gradients at and beside Sn. In our tests it moved some heavy elements' by next to nothing, and Bi's in Bi₂Se₃ by over half."], "caution": "Some of these results are doubtful; see the notes after them.", "values": {"sites": {"Sr": {"Vzz_1e21_V_per_m2": -1.25, "asymmetry": 0.0, "isotope": "87Sr", "quadrupole_coupling_size_MHz": 9.21, "highest_NQR_line_MHz": 1.53}, "Mg": {"Vzz_1e21_V_per_m2": -0.09, "asymmetry": 0.0, "Vzz_axis": "along c", "isotope": "25Mg", "quadrupole_coupling_size_MHz": 0.414, "highest_NQR_line_MHz": 0.124}, "Sn": {"Vzz_1e21_V_per_m2": -17.8, "asymmetry": 0.78}}}, "structure": {"cell": {"a": 4.883, "c": 4.626}, "sites": [["Sr", "1a", 0, 0, 0], ["Mg", "1c", 0.5, 0.5, 0], ["Sn", "2e", 0, 0.5, 0.5]], "relaxed_in": "r²SCAN", "starting_structure": "a calculated one from the Alexandria database"}, "ground_state": {"method": "r²SCAN", "program": "dft", "energy_above_hull_meV_per_atom": 166, "magnetic_order": "none"}, "notes_on_the_results": {"notes": ["At Sr and Sn, a coarser mesh of k-points may change the gradient by up to a quarter, or by 0.04 × 10²¹ V/m² where it is small."]}, "run_times": {"this_property": ["r²SCAN single point with electric field gradients (4 atoms, 8,704 k-points): 20 s on 16 vCPUs (Intel Xeon).", "r²SCAN single point with electric field gradients (4 atoms, 3,528 k-points): 26 s on 4 vCPUs (Intel Xeon).", "Together these used 7.1 vCPU-minutes."]}}